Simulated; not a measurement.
{"formula": "Ca2HfTiP4", "space_group": "P2/m", "property": "orbital make-up of the electronic states", "method": {"name": "r²SCAN, with Löwdin's projections of the states", "program": "our DFT code", "known_error": "In our tests on 61 crystals, our DFT code and VASP agreed within 0.05 eV on a centre and 1 point on a share nine times in ten, but another choice of orbitals often changes a share by 10 to 60% of itself, and typically moves a centre by 0.1 eV, or by 0.3 for an early metal's d and 0.7 for a metal's p."}, "notes": ["Our DFT code projects the states on free atoms' orbitals, made orthogonal by Löwdin's method, and our own script averages over energy, so counts and shares are approximate.", "A shell's centre is the mean energy of the middle 80% of its filled states, over all its element's atoms, and its marks are the means around their 10% and 90% points. Its count includes its share of the bonds, so a formally empty shell has one too.", "Energies are from the Fermi level, and states are counted down to −17 eV. A shell may have gaps between its marks, so its centre is a mean and needn't be a level. Weight in a distant band can pull a mark far out, and the centre too.", "Densities of states are of both spins, and are converged to about 5%, except beside narrow peaks and in dips. Those at the Fermi level are averaged over about 0.1 eV, so beside a steep edge they take in its tail.", "The rest of the states lies in shells that aren't named, such as most elements' outer s, or in no orbital, as between the atoms. Most metals' empty p shells aren't projected on, so their neighbours' counts and shares take in part of that weight.", "The empty d shell of Ca is projected on for the shares, and not for the counts.", "The d shell of Ca is wide enough to take in part of the neighbours' states, so its weight at the Fermi level can be too high.", "These states are calculated without spin–orbit coupling, which would split Hf 5d."], "structure": {"cell": {"a": 6.531, "b": 3.771, "c": 6.903, "beta": 108.4}, "sites": [["Ca", "1a", 0, 0, 0], ["Ca", "1e", 0.5, 0.5, 0], ["Hf", "1f", 0, 0.5, 0.5], ["Ti", "1g", 0.5, 0, 0.5], ["P", "2m", 0.2464, 0, 0.7189], ["P", "2n", 0.2687, 0.5, 0.2858]], "relaxed_in": "r²SCAN", "starting_structure": "a calculated one from the Alexandria database"}, "values": {"filled_shells": {"Hf 5d": {"electrons_per_atom": 2.8, "centre_eV": null, "lower_mark_eV": null, "upper_mark_eV": -1.5}, "Ti 3d": {"electrons_per_atom": 2.7, "centre_eV": -2.56, "lower_mark_eV": null, "upper_mark_eV": -1.1}, "P 3p": {"electrons_per_atom": 4.3, "centre_eV": -2.56, "lower_mark_eV": -4.2, "upper_mark_eV": -1.1}}, "states_at_the_fermi_level_per_eV_per_atom": 0.15, "mean_states_per_eV_per_atom_in_ranges_from_the_fermi_level": {"−1.5 to 0 eV": 0.39, "−0.3 to 0 eV": 0.14, "0 to 0.3 eV": 0.15, "0 to 1.5 eV": 0.49}, "shares_at_the_fermi_level_percent": {"P 3p": 39, "Ti 3d": 28, "Ca 3d": 15, "Hf 5d": 13, "the rest": 5}, "states_at_the_fermi_level_per_eV_per_atom_of_its_element": {"Ca 3d": 0.09, "Hf 5d": 0.16, "Ti 3d": 0.33, "P 3p": 0.12}}, "ground_state": {"method": "r²SCAN", "program": "our DFT code", "energy_above_hull_meV_per_atom": 31, "magnetic_order": "none"}, "notes_on_the_results": {"notes": ["Part of Hf 5d lies far down, among the s bands, which pull its lower mark down to −9.5 eV, and can pull its centre too, which comes out at −3.50 eV, so neither is given as a value.", "Part of Ti 3d lies far down, among the s bands, which pull its lower mark down to −6.1 eV, so that isn't given as a value.", "Within 1.5 eV of the Fermi level the density of states, per eV and atom and averaged over about 0.1 eV, is highest (1.02) at +1.40 eV. Within 1.5 eV of the Fermi level it is lowest (0.13) at −0.05 eV."]}, "run_times": {"this_property": ["Our DFT code, r²SCAN single point with density of states, 2 runs (8 atoms, 360 k-points, 1,870-point k-mesh for the density of states): 33 s each on 16 vCPUs (AMD EPYC).", "Of these, the runs added for the analysis of the shells (methods run: r²SCAN) used 8.8 vCPU-minutes.", "Of these, the runs added for the analysis of the Fermi level (methods run: r²SCAN) used 8.8 vCPU-minutes.", "A calculation may also rest on runs that weren't added for it."]}}